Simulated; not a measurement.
{"formula": "BeAlF5", "space_group": "C2/c", "property": "effective masses", "method": {"name": "r²SCAN without spin–orbit coupling or phonons, as the bare bands' conductivity masses, averaged over each edge's carriers at 300 K", "program": "The DFT code and BoltzTraP2 26.3.1", "known_error": "We have no test on bands as narrow as its holes', whose masses depend strongly on the functional, and whose real carriers often hop as small polarons, while in our tests the electrons' masses of 12 semiconductors were 8% off HSE06's."}, "notes": ["A carrier's mass is the harmonic mean over directions.", "The distance to the next band is the least at one k-point, among the states within 0.1 eV of the edge.", "Coordinates of k are in the reciprocal axes of the conventional cell.", "The remaining notes are on the crystal's structure and ground state.", "The gap of a halide in r²SCAN is typically 25 to 35% too narrow, by our tests."], "structure": {"cell": {"a": 7.047, "b": 7.027, "c": 6.957, "beta": 119.69}, "sites": [["Be", "4e", 0, 0.3775, 0.25], ["Al", "4a", 0, 0, 0], ["F", "4e", 0, 0.931, 0.25], ["F", "8f", -0.0044, 0.2474, 0.0669], ["F", "8f", 0.2058, 0.5038, 0.3508]], "relaxed_in": "r²SCAN", "starting_structure": "a calculated one from the Alexandria database"}, "values": {"electron_mass_mₑ": 0.6, "electron_masses_by_direction_mₑ": {"along b": 0.61, "across that direction": 0.6}, "electron_density_of_states_mass_mₑ": 0.6, "effective_density_of_conduction_states_at_300_K_per_cm3": 1.2e+19, "conduction_bottom_at": "Γ", "distance_to_the_next_conduction_band_eV": 3.52, "hole_mass_mₑ": 5.1, "hole_masses_by_direction_mₑ": {"along [101]": 3.7, "along [10−1]": 4.6, "along b": 9.5}, "hole_density_of_states_mass_mₑ": 8.0, "effective_density_of_valence_states_at_300_K_per_cm3": 5.7e+20, "valence_top_at": "zone-boundary point k = (0.5, 0.5, 0)", "distance_to_the_next_valence_band_eV": 0.09}, "ground_state": {"method": "r²SCAN", "program": "dft", "energy_above_hull_meV_per_atom": 5, "magnetic_order": "none"}, "run_times": {"this_property": ["r²SCAN single point with band energies, 5 runs (14 atoms, 64 k-points): from 8 s (bands at 171 k-points) to 18 s (bands at 106 k-points) on 16 vCPUs (Intel Xeon), summing to 57 s.", "BoltzTraP2, band interpolation and Boltzmann transport (14 atoms, 7 bands, 536 irreducible k-points): 9 s on 4 vCPUs (AMD EPYC).", "Together these used 16 vCPU-minutes."]}}